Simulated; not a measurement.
{"formula": "ZnNi2AsO6", "space_group": "P1", "property": "magnetic ground state among collinear orders", "method": {"name": "r²SCAN+U (U = 2.4 eV on Ni)", "program": "dft", "known_error": "On oxides and halides with a U in our tests, it told rightly whether a magnet has a net moment or is an antiferromagnet in 158 of 184, missed measured ordered moments by 0.3 μB on average, and gave an order to 10 of 11 that really have none. Its competing phases and elements may have used one too. Put on one zero, their energies agreed within 0.13 meV per atom in nine of ten, but about one magnetic run in fifty ended in another state."}, "notes": ["The moments are spins alone, and a site's is that within a sphere whose radius is about 0.4 of its atom's shortest bond.", "A label such as Ni1 counts that element's sites, in the structure's order.", "In our tests on oxides of divalent Mn or Ni, the gap in r²SCAN with a U was mostly too narrow, by up to 1.8 eV."], "caution": "Some of these results are doubtful; see the notes after them.", "structure": {"cell": {"a": 4.888, "b": 4.946, "c": 5.302, "alpha": 116.77, "beta": 90.06, "gamma": 118.56}, "sites": [["Zn", "1a", 0, 0, 0], ["Ni", "1a", 0.213, 0.4283, 0.6292], ["Ni", "1a", 0.7256, 0.4585, 0.1721], ["As", "1a", 0.5263, 0.0507, 0.5714], ["O", "1a", 0.1585, 0.6006, 0.3846], ["O", "1a", 0.3258, 0.2523, 0.8356], ["O", "1a", 0.422, 0.2279, 0.3734], ["O", "1a", 0.6029, 0.9461, 0.845], ["O", "1a", 0.7815, 0.9437, 0.3626], ["O", "1a", 0.9125, 0.5119, 0.8295]], "relaxed_in": "r²SCAN+U (U = 2.4 eV on Ni)", "starting_structure": "a calculated one from the Alexandria database"}, "values": {"magnetic_order": "antiferromagnetic", "kind_of_order_is_decided_in_this_method": true, "net_moment_μB_per_formula_unit": 0.0, "site_moments_μB": {"Ni1": [1.07, -1.07], "Ni2": [1.64, -1.64], "O4": [0.04, -0.04], "O5": [0.03, -0.03]}, "list_of_orders": [{"order": "the ground state's order (spins opposed in none of the Ni1–Ni2 pairs at 3.50 Å, all at 3.61 Å, none at 3.73 Å, none at 3.74 Å and all at 3.88 Å)", "energy_meV_per_magnetic_atom": -10.8}, {"order": "spins opposed in all of the Ni1–Ni2 pairs at 3.50 Å, none at 3.61 Å, none at 3.73 Å, none at 3.74 Å and all at 3.88 Å", "energy_meV_per_magnetic_atom": -4.5}, {"order": "spins opposed in half of the Ni1–Ni2 pairs at 3.50 Å, all at 3.61 Å, none at 3.73 Å, all at 3.74 Å and all at 3.88 Å", "energy_meV_per_magnetic_atom": -0.9}, {"order": "spins opposed in half of the Ni1–Ni2 pairs at 3.50 Å, none at 3.61 Å, none at 3.73 Å, all at 3.74 Å and all at 3.88 Å", "energy_meV_per_magnetic_atom": -0.2}, {"order": "parallel spins", "energy_meV_per_magnetic_atom": 0}]}, "ground_state": {"method": "r²SCAN+U", "program": "dft", "energy_above_hull_meV_per_atom": 43}, "notes_on_the_results": {"notes": ["By their coarse meshes of k-points, the list's energies can be several meV off.", "Spins are parallel out to 3.49 Å, and opposed in all of the Ni1–Ni2 pairs at 3.63 Å and in none at 3.72 Å. The spins form alternating (010) layers, 3.7 Å apart.", "This is the lowest state found from 17 collinear starts. The list's distances and energies, per Ni, are from rougher runs with fewer k-points, on the structure relaxed from parallel spins. With the two compared states relaxed and with the full k-points, this state lies 11.6 meV per Ni below parallel spins. The list leaves out further states, from +4.2 up.", "The electrons with a U may settle in several states, and this is the lowest that a search found in this cell."]}}